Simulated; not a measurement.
{"formula": "K3BiO3", "space_group": "I-43m", "property": "relaxed structure and formation energy", "method": {"name": "r²SCAN", "program": "dft", "known_error": "On oxides and halides in our tests, it missed measured formation enthalpies by 0.07 eV per atom and volumes by 1% on average. Its competing phases and elements may have used one too. Put on one zero, their energies agreed within 0.13 meV per atom in nine of ten, but about one magnetic run in fifty ended in another state."}, "notes": ["A learned potential took the relaxation's first steps, and DFT finished it. No distortion of lower symmetry was looked for, except any that an order of spins or orbitals brings, so the crystal may be unstable against one.", "The values with spin–orbit coupling rest on a further run, with no atom moved. All the others leave it out. In our tests on four compounds of Pb, formation energies lay 0.12 eV per atom below measured enthalpies on average without the coupling, and 0.03 below with it.", "The hull is built from a list of measured and predicted phases of these elements, in the same method. Most of those were relaxed by a learned potential and then loosely by DFT, which in a few left the potential's cell as it was.", "Without spin–orbit coupling, which lowers free atoms of Tl, Pb, Bi and Po, the cohesive energy is too high.", "The formation energy is relative to bcc K, rhombohedral Bi and O₂ molecules.", "With spin–orbit coupling a gap in r²SCAN is usually too narrow, so it needn't be nearer the real one than the gap without."], "caution": "Some of these results are doubtful; see the notes after them.", "values": {"formation_energy_eV_per_atom": -1.521, "energy_above_hull_meV_per_atom": 0, "cohesive_energy_eV_per_atom": 3.43, "band_gap_eV": 3.36, "gap_is_direct": false, "least_direct_gap_eV": 3.37, "density_g_per_cm3": 4.07, "volume_Å3_per_atom": 21.82, "magnetic_order": "none", "formation_energy_with_spin_orbit_eV_per_atom": -1.476, "band_gap_with_spin_orbit_eV": 3.21, "least_direct_gap_with_spin_orbit_eV": 3.24, "dimensions_of_bonding": 3, "is_polar": false, "nearest_neighbours_Å": {"Bi–O": 2.08, "K–O": 2.68}, "neighbours": {"K": "5 O (2 at 2.68, 2 at 2.77 and 1 at 2.83 Å) [KO₅ square pyramid]", "Bi": "3 O at 2.08 Å [BiO₃ trigonal pyramid]", "O": "1 Bi at 2.08 Å and 5 K (2 at 2.68, 2 at 2.77 and 1 at 2.83 Å)"}, "shortest_distances_of_other_pairs_Å": {"K–K": 3.44, "K–Bi": 3.52}, "lowest_mixture_of_other_formulas": [{"formula": "K4Bi2O5", "space_group": "P-1", "share_of_atoms": 0.786, "formation_energy_eV_per_atom": -1.508, "structure_is_from": "the Materials Project"}, {"formula": "K2O", "space_group": "Fm-3m", "share_of_atoms": 0.214, "formation_energy_eV_per_atom": -1.167, "structure_is_from": "the Materials Project"}], "energy_above_that_mixture_meV_per_atom": -86}, "structure": {"cell": {"a": 10.69}, "sites": [["K", "24g", 0.1217, 0.1217, 0.3944], ["Bi", "8c", 0.3522, 0.3522, 0.3522], ["O", "24g", 0.1321, 0.1321, 0.6592]], "relaxed_in": "r²SCAN", "before_relaxation": {"source": "a calculated one from the Materials Project", "space_group": "I-43m", "cell": {"a": 10.7}, "sites": [["K", "24g", 0.1218, 0.1218, 0.3952], ["Bi", "8c", 0.3527, 0.3527, 0.3527], ["O", "24g", 0.1313, 0.1313, 0.6586]]}}, "notes_on_the_results": {"notes": ["Learned potentials relaxed some other structures of this formula and put them higher, and DFT didn't calculate them, so one may still be lower. The nearest is in space group P2_13, and is estimated to lie about 15 meV per atom higher.", "The relaxed crystal is itself among the listed phases, one from the Materials Project, and the Materials Project or the COD lists a sample in its space group.", "No moments survive from a start with parallel spins.", "The band gap is indirect, from N to P. At their nearest, the two edges' k-points lie 0.29 Å⁻¹ apart. The least direct gap lies at a point near k = (0.52, 0.46, 0.41). Here k is in the reciprocal axes of the conventional cell.", "Without spin–orbit coupling, a wide gap in r²SCAN of an oxide of Bi is typically within about 10% of the measured edge of absorption."]}, "run_times": {"relaxation_and_ground_state": ["r²SCAN single point, 3 runs (28 atoms): from 18 s (3×3×3 k-mesh) to 40 s (3×3×3 k-mesh, spin-polarised) on 4 vCPUs (AMD EPYC), summing to 80 s.", "r²SCAN relaxation (28 atoms, 3×3×3 k-mesh, 4 steps): 13 s on 16 vCPUs (AMD EPYC).", "r²SCAN single point with band energies, 2 runs (28 atoms, 3×3×3 k-mesh): 17 s (bands at 23 k-points) and 23 s (bands at 18 k-points) on 16 vCPUs (AMD EPYC).", "r²SCAN single point with band energies (28 atoms, 3×3×3 k-mesh, bands at 6 k-points): 26 s on 4 vCPUs (AMD EPYC).", "r²SCAN+SOC single point with band energies, 2 runs (28 atoms, 3×3×3 k-mesh): 31 s (with a search for the band edges over many further k-points) and 49 s (bands at 11 k-points) on 16 vCPUs (AMD EPYC).", "Together these used 43 vCPU-minutes."]}}